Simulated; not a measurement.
{"formula": "TlSmSe2", "space_group": "R-3m", "property": "dielectric response", "method": {"name": "r²SCAN perturbation theory for the field, and r²SCAN+rVV10 finite displacements for the vibrations, at 0 K", "program": "our DFT code", "known_error": "In our tests against measurements, in r²SCAN, electronic permittivities of main-group and closed-shell compounds were typically 4% too high (65 crystals), and static ones from 20 to 40 were 16% off (20, mostly measured at room temperature), but no tested crystal had 4f in the core without being an oxide."}, "notes": ["In our tests on crystals that have gaps under 1.5 eV and no Pb or Bi, the electronic permittivity was up to 40% off.", "The indices and the reflectance, at normal incidence, hold well below the gap and above the vibrations, and the polarisability is by Clausius and Mossotti's relation. A single permittivity is a mean over directions, and the single index and the reflectance follow from the mean electronic permittivity. The principal indices are listed lowest first, and the birefringence is their spread.", "Tensors have x along a and y in the plane of a and b, and a Born tensor is that of the atom at its site's listed position, with a row for each direction of the field.", "The listed frequencies are harmonic, at Γ and transverse, with each degenerate set given once. Stability away from Γ wasn't calculated.", "The values leave out spin–orbit coupling.", "The remaining notes are on the crystal's structure and ground state.", "Sm is calculated as trivalent, with its 4f electrons held in the core, so their moment and levels are left out. Its PAW file is pslibrary's, regenerated with an added f projector that was set by agreement with VASP.", "Sm's empty 4f level may really lie below the conduction band, and narrow the gap.", "The gap in r²SCAN+rVV10 is typically 20 to 30% too narrow, by our tests.", "The ground state's values with spin–orbit coupling are our DFT code's without it, plus the changes that VASP finds in r²SCAN, since our DFT code can't add it with our PAW files that hold 4f electrons in the core."], "structure": {"cell": {"a": 4.217, "c": 23.036}, "sites": [["Tl", "3a", 0, 0, 0], ["Sm", "3b", 0, 0, 0.5], ["Se", "6c", 0, 0, 0.2369]], "relaxed_in": "r²SCAN+rVV10", "starting_structure": "a calculated one from the Materials Project"}, "values": {"static_permittivity": 21.0, "electronic_permittivity": 7.5, "ionic_permittivity": 13.5, "refractive_index": 2.74, "principal_refractive_indices": [2.713, 2.713, 2.791], "birefringence": 0.078, "reflectance_below_the_gap": 0.216, "electronic_polarisability_Å3_per_formula_unit": 19.3, "static_permittivity_tensor": [[19.4, 0, 0], [0, 19.4, 0], [0, 0, 24.3]], "electronic_permittivity_tensor": [[7.36, 0, 0], [0, 7.36, 0], [0, 0, 7.79]], "born_charges_e": [{"site": "Tl", "mean": 2.18, "tensor": [[1.7, 0, 0], [0, 1.7, 0], [0, 0, 3.13]]}, {"site": "Sm", "mean": 3.84, "tensor": [[4.35, 0, 0], [0, 4.35, 0], [0, 0, 2.81]]}, {"site": "Se", "mean": -3.01, "tensor": [[-3.03, 0, 0], [0, -3.03, 0], [0, 0, -2.97]]}], "infrared_active_frequencies_cm-1": [45, 66, 124, 163], "permittivity_that_each_adds": [1.5, 4.55, 6.52, 0.94], "other_optical_frequencies_cm-1": [131, 161], "highest_polar_longitudinal_frequency_cm-1": 197}, "ground_state": {"method": "r²SCAN+rVV10", "program": "our DFT code", "energy_above_hull_meV_per_atom": 0, "magnetic_order_without_4f_moments": "none"}, "notes_on_the_results": {"notes": ["Of the 13.5 that the ions add to the mean permittivity, 6.52 comes from the vibration at 124 cm⁻¹ (kinetic energy 54% Se and 46% Sm), 4.55 from that at 66 cm⁻¹ (57% Tl and 35% Se) and 1.50 from that at 45 cm⁻¹ (60% Tl, 25% Sm and 15% Se). The polar vibrations' mean frequency, weighted by what each adds and taken over inverse squares, is 78 cm⁻¹.", "The lowest optical vibration's kinetic energy is 60% Tl, 25% Sm and 15% Se, and the highest one's 63% Sm and 34% Se.", "The structure's symmetry forbids piezoelectricity."]}, "run_times": {"this_property": ["Our DFT code, r²SCAN+rVV10 finite-difference Γ-point phonons with their ground state (4 atoms, 196 k-points): 74 s on 16 vCPUs (Intel Xeon).", "Our DFT code, r²SCAN DFPT permittivity and Born charges with their ground state (4 atoms, 196 k-points, 256-point k-mesh for the field's response in a reduced basis, 2,376-point k-mesh for the sum of the electric susceptibility): 4.3 min on 4 vCPUs (AMD EPYC).", "Together these used 37 vCPU-minutes."]}}